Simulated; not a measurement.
{"step": "SiH2N(C(CH3)(NCH(CH3)2))(CH(CH3)2)* → iPr-amd* + SiH2*", "abbreviations": {"iPr-amd": "N,N'-diisopropylacetamidinate, C8H17N2"}, "face": "CoSi₂(111)", "about": "Part of a network of reactions for the thermal atomic layer deposition of CoSi2 on itself. The slab was cut from the crystal at rev-vdW-DF2's lattice (a = 5.349 Å), and is 10.7 Å thick, with its lowest 50% of atoms held and Si outermost. In rev-vdW-DF2 it had the lowest surface energy of 18 endings of 9 low-index faces that aren't polar, each in its smallest cell, at chemical potentials midway between those of the film's equilibria with its two neighbouring solids. In rev-vdW-DF2's tests of this slab with Cl, CO and an adatom, a finer k-mesh than the energies' moved an energy of adsorption by up to 0.02 eV (1.6%), a wider cell (where the site was the same) by 0.01 eV (1.2%), and more held layers by 0.09 eV (7.5%), where the percentages are of those energies' mean size.", "method": "Plane-wave PAW DFT in our DFT code. rev-vdW-DF2 made the structures and vibrations, from starts that learned potentials proposed, and r²SCAN+rVV10, optB88-vdW and RPBE are single points on those structures. optB88-vdW is close kin to rev-vdW-DF2, so their agreement shows little, and RPBE has no dispersion, so it binds large fragments too weakly. A star marks what is adsorbed. Each fragment is alone in its cell on a clean face, where a film that grows is crowded and rough. Energies are electronic, with no zero-point energy unless they say so. The slab is Co48Si96, with its lowest 72 atoms held, in a cell of 1.49 nm² by 30 Å, with a dipole correction. Its k-mesh is 2×2 shifted for structures and 3×3 shifted for energies, which are extrapolated from a Gaussian smearing of 0.2 eV. Each energy had a search for lower electronic states. rev-vdW-DF2's also tested for a magnet, and the other methods have spin only where it found one. Wavenumbers are with the slab held still, so by the reduced mass the stretch of a bond to one of its atoms is too low, by up to about half where that atom is much the lighter. Reactants and products are each at their lowest found, and apart, from runs that aren't among those timed here. Atoms count as bonded within 1.22 times the sum of their covalent radii plus 0.1 Å, and hollows of different stacking aren't told apart.", "search": "The learned potential PET-MAD began 18 scans and 40 guesses with the bonds half made, and refined the lowest, which it also tried at 24 other places. Another learned potential climbed from 32 copies of the lowest tops. DFT tried 2 of the lowest paths, and a lower one may exist. Moves between sites and conformers are taken to be faster than the step. One calculator jumped between all these structures, which is the likely cause of any warning on its trajectory's energy.", "known_errors": ["Against 15 barriers of small molecules on Ru, Rh, Ir and NiAl, derived from measurements (three are those of functionals that match molecular beams, one of them RPBE), the mean absolute error was 0.41 eV (46% of the mean size) in rev-vdW-DF2, 0.50 (55%) in r²SCAN+rVV10, 0.35 (39%) in optB88-vdW and 0.16 (18%) in RPBE. On average rev-vdW-DF2 put the 7 from the gas 0.56 eV (77%) too low, the 5 splittings on the surface 0.29 eV (31%) too low and the 3 recombinations 0.28 eV (22%) too high. In rev-vdW-DF2, 29 differences between them of over 0.2 eV (0.87 on average) were 58% off, and 86% had the right sign. So rev-vdW-DF2 missed our pass mark (0.2 eV and 25%, with differences under 50% off and 85% right in sign). RPBE met it. Trends between faces are barely tested. No measured case had a halogen, a precursor or a large ligand, or was on Mo or a silicide.", "A random 162 steps were searched again on PET-MAD alone, about three times as hard and from another seed. In rev-vdW-DF2 its top was over 0.1 eV lower (about 14% of a typical barrier) in 24, and that much higher in 11. Only 10 of the lower ones were converged saddles that lead to the products, and those were at most 0.5 eV lower.", "As a test of the program alone, VASP made r²SCAN+rVV10 single points on the same structures for 1099 steps of smaller fragments without spin. Its barriers differed from our DFT code's by a mean 0.004 eV (0.6% of their mean size), and by at most 0.03."], "outcome": "The top is a saddle that was converged on DFT's forces, with a negative curvature along its mode. DFT relaxations from its two sides gave the structures before and after it. Those could stop at 0.05 eV/Å, so either may be a shelf and no true minimum.", "top_above_the_reactants_eV": {"rev-vdW-DF2": 0.75, "r²SCAN+rVV10": 0.66, "optB88-vdW": 0.83, "RPBE": 1.06, "range": "0.40 eV, 48% of their mean size (0.17 eV without RPBE)"}, "reaction_energy_eV": {"rev-vdW-DF2": 0.09, "r²SCAN+rVV10": -0.15, "optB88-vdW": 0.18, "RPBE": 0.39, "range": "0.54 eV, 267% of their mean size (0.33 eV without RPBE)", "signs": "differ"}, "rates": {"about": "By transition-state theory, at kT/h over the highest in free energy of the top and the two sides, with no tunnelling, diffusion or count of equivalent paths. Where two fragments meet, a constant is per site, and is to be multiplied by both coverages. The adsorbate's atoms vibrate harmonically on a rigid slab, with imaginary modes and those under 50 cm⁻¹ raised to that, which understates the entropy of what is loosely bound.", "°C": [200, 300, 400], "forward": {"rev-vdW-DF2_zero_point_change_to_the_top_eV": -0.05, "rev-vdW-DF2_prefactor_over_the_top_at_300_°C_per_s": "5.4e+12", "log10_rate_constant_per_s": {"rev-vdW-DF2": [5.2, 6.5, 7.5], "r²SCAN+rVV10": [6.2, 7.3, 8.2], "optB88-vdW": [4.4, 5.9, 6.9], "RPBE": [1.9, 3.9, 5.2], "range": [4.3, 3.4, 3.0], "range_without_RPBE": [1.8, 1.4, 1.3]}}, "backward": {"rev-vdW-DF2_zero_point_change_to_the_top_eV": 0.02, "rev-vdW-DF2_prefactor_over_the_top_at_300_°C_per_s": "6.2e+12", "log10_rate_constant_per_s": {"rev-vdW-DF2": [5.5, 6.8, 7.7], "r²SCAN+rVV10": [3.9, 5.5, 6.6], "optB88-vdW": [5.7, 6.9, 7.8], "RPBE": [5.5, 6.7, 7.6], "range": [1.8, 1.4, 1.2], "range_without_RPBE": [1.8, 1.4, 1.2]}}}, "in_rev-vdW-DF2": {"apart": {"SiH2N(C(CH3)(NCH(CH3)2))(CH(CH3)2)*": "N to 1 Si; Si to 1 Co and 2 Si", "iPr-amd*": "N to 1 Si; N to 1 Co and 1 Si", "SiH2*": "Si to 1 Co and 2 Si"}, "along_the_path": {"before": {"eV_against_the_top_on_the_structures_mesh": -0.1, "parting_N17–Si18_Å": 1.98, "bonded": "N to 1 Co; N to 1 Si; Si to 1 Co and 2 Si"}, "top": {"eV_against_the_top_on_the_structures_mesh": 0.0, "parting_N17–Si18_Å": 2.35, "bonded": "N to 1 Co; N to 1 Si; Si to 1 Co and 2 Si"}, "after": {"eV_against_the_top_on_the_structures_mesh": -0.34, "parting_N17–Si18_Å": 3.35, "bonded": "N to 1 Co; N to 1 Si; Si to 1 Co and 1 Si"}}, "at_the_top": {"bonds_to_the_slab_Å": {"N6–Co(s)": [2.04], "N17–Si(s)": [1.9], "Si18–Co(s)": [2.23], "Si18–Si(s)": [2.5, 2.72]}, "own_bonds_Å": {"C1–C5": 1.5, "C5–N6": 1.31, "N6–C7": 1.51, "C7–C9": 1.54, "C7–C13": 1.53, "C5–N17": 1.39, "N17–Si18": 2.35, "Si18–H19": 1.5, "Si18–H20": 1.5, "N17–C21": 1.52, "C21–C23": 1.53, "C21–C27": 1.53}, "bader_charge_e": -0.33, "bader_charges_e": {"C1": 0.02, "C5": 0.97, "N6": -1.09, "C7": 0.29, "C9": 0.01, "C13": 0.02, "N17": -1.37, "Si18": 1.63, "C21": 0.28, "C23": 0.02, "C27": 0.02}, "work_function_eV": {"clean": 5.15, "with_it": 3.88}, "d_band_centre_of_the_bonded_atoms_when_clean_eV": -1.25, "largest_move_of_a_slab_atom_Å": 0.47, "wavenumbers_cm-1": "138i 49 68 71 83 97 125 136 145 152 164 187 195 211 216 255 266 286 319 323 343 384 399 424 435 479 499 560 582 610 703 753 789 796 863 892 902 907 910 931 936 983 1006 1008 1098 1103 1111 1121 1143 1151 1249 1291 1292 1343 1348 1350 1354 1369 1374 1388 1413 1417 1425 1427 1436 1440 1444 1451 1456 1461 1520 2114 2124 2862 2933 2938 2940 2945 2952 2990 2998 3000 3002 3007 3008 3020 3028 3029 3067 3096", "structure_Å": "C1 0.00 0.00 4.10; H2 0.71 -0.73 4.51; H3 -1.00 -0.28 4.45; H4 0.24 0.98 4.52; C5 0.05 0.05 2.60; N6 -0.55 -0.82 1.82; C7 -1.32 -1.96 2.42; H8 -1.63 -2.54 1.53; C9 -2.64 -1.57 3.11; H10 -3.34 -2.41 3.03; H11 -3.11 -0.70 2.63; H12 -2.52 -1.34 4.18; C13 -0.48 -2.93 3.26; H14 -0.99 -3.90 3.28; H15 0.51 -3.09 2.80; H16 -0.35 -2.60 4.30; N17 0.69 1.14 2.03; Si18 -1.06 2.65 1.63; H19 -0.88 3.63 2.75; H20 -1.89 1.54 2.18; C21 1.95 1.71 2.66; H22 2.49 2.09 1.77; C23 2.86 0.63 3.25; H24 2.62 0.40 4.30; H25 2.82 -0.30 2.66; H26 3.90 0.99 3.22; C27 1.77 2.91 3.59; H28 1.30 3.75 3.07; H29 2.78 3.23 3.90; H30 1.20 2.69 4.50; Co(s) -0.59 -0.70 -0.22; Si(s) 0.66 1.17 0.13; Co(s) -0.56 3.00 -0.51; Si(s) -2.88 3.09 -0.03"}}, "notes": ["Whatever has over nine atoms other than H is in a wider cell than the rest. Each energy is taken against its own cell's clean slab."], "run_times": ["a search for a fragment's poses with the learned potential PET-MAD (174 atoms): 2,188 s on 16 vCPUs (AMD EPYC).", "a search for a step's saddles with the learned potential PET-MAD (174 atoms): 3,761 s on 16 vCPUs (Intel Xeon).", "rev-vdW-DF2 search for a saddle and its ends in our DFT code, with the learned potential PET-MAD choosing the steps (174 atoms): 2,785 s on 16 vCPUs (Intel Xeon).", "rev-vdW-DF2 relaxation of a slab in our DFT code (144 atoms): 66 s on 16 vCPUs (AMD EPYC).", "rev-vdW-DF2 single point on a slab in our DFT code, with a search for lower electronic states, 3 runs (144 to 174 atoms): 41 to 635 s each on 16 vCPUs (AMD EPYC).", "r²SCAN+rVV10 single point on a slab in our DFT code, with a search for lower electronic states, 2 runs (144 to 174 atoms): 256 to 466 s each on 16 vCPUs (AMD EPYC).", "optB88-vdW single point on a slab in our DFT code, with a search for lower electronic states, 2 runs (144 to 174 atoms): 76 to 204 s each on 16 vCPUs (AMD EPYC, Intel Xeon).", "RPBE single point on a slab in our DFT code, with a search for lower electronic states, 2 runs (144 to 174 atoms): 65 to 71 s each on 16 vCPUs (AMD EPYC).", "searches for saddles and their ends with a learned potential, and not DFT (174 atoms): 23 s on one shared H100.", "rev-vdW-DF2 force constants of an adsorbate by finite differences in our DFT code, 5 runs (174 atoms): 987 to 2,389 s each on 16 vCPUs (AMD EPYC, Intel Xeon)."]}